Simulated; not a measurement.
{"formula": "CuNiF4", "space_group": "P2_1/c", "property": "orbital make-up of the electronic states", "method": {"name": "r²SCAN+U (U = 3 eV on Cu and 2.4 eV on Ni), with Löwdin's projections of the states", "program": "our DFT code", "known_error": "In our tests on eleven compounds of Cr to Ni, VASP's U, which acts on other orbitals than our DFT code's, gave the d states 1 to 9 points more of the valence edge, in one made the lowest empty state another band's, and moved the d states' centre up by up to 0.4 eV and the anion's p down by up to 0.6 in the five where those were compared, while another choice of orbitals often changes a share by 10 to 60% of itself."}, "notes": ["Our DFT code projects the states on free atoms' orbitals, made orthogonal by Löwdin's method, and our own script averages over energy, so counts and shares are approximate.", "A shell's centre is the mean energy of the middle 80% of its filled states, over all its element's atoms, and its marks are the means around their 10% and 90% points. Its count includes its share of the bonds, so a formally empty shell has one too.", "What a shell has below the lowest energy that is counted, as in the 2s bands of N, O and F, is left out, so its count can be short.", "Energies are from the valence-band top, and states are counted down to −12 eV. A shell may have gaps between its marks, so its centre is a mean and needn't be a level. Weight in a distant band can pull a mark far out, and the centre too.", "The U lowers the filled states of the shell that it acts on and raises the empty ones, so these figures depend on its size.", "The shares of the highest filled and the lowest empty state are means over any states that are degenerate with them. Those within 0.3 eV can differ, since a flatter band nearby can outweigh that state.", "The rest of the states lies in shells that aren't named, such as most elements' outer s, or in no orbital, as between the atoms. Most metals' empty p shells aren't projected on, so their neighbours' counts and shares take in part of that weight.", "The remaining notes are on the crystal's structure and ground state.", "In our tests on five chlorides and bromides, the gap in r²SCAN with a U was up to 1.5 eV too narrow. We have tested no fluoride, whose gap may be several eV too narrow.", "r²SCAN+U can choose the wrong magnetic order, or give one to a crystal that really has none.", "Where Cu is beyond divalent, the gap and the moments can be false: r²SCAN with a U gave both to LaCuO₃, whose films are paramagnetic metals (Wang et al., arXiv:2504.07369, 2025)."], "caution": "The crystal's structure or ground state is in some doubt; see the notes after the results.", "structure": {"cell": {"a": 5.489, "b": 4.601, "c": 5.678, "beta": 110.64}, "sites": [["Cu", "2a", 0, 0, 0], ["Ni", "2d", 0.5, 0, 0.5], ["F", "4e", 0.1594, 0.2061, 0.3758], ["F", "4e", 0.3461, 0.6972, 0.6622]], "relaxed_in": "r²SCAN+U (U = 3 eV on Cu and 2.4 eV on Ni)", "starting_structure": "a guess, made by putting other elements into another crystal's structure, and relaxing or resizing it with learned potentials"}, "values": {"filled_shells": {"Cu 3d": {"electrons_per_atom": 9.1, "centre_eV": -2.87, "lower_mark_eV": -5.4, "upper_mark_eV": -0.9}, "Ni 3d": {"electrons_per_atom": 8.1, "centre_eV": -1.78, "lower_mark_eV": -5.0, "upper_mark_eV": -0.4}, "F 2p": {"electrons_per_atom": 5.7, "centre_eV": -3.35, "lower_mark_eV": -5.4, "upper_mark_eV": -1.1}}, "shares_within_0.3_eV_of_the_valence_band_top_percent": {"F 2p": 42, "Cu 3d": 35, "Ni 3d": 22, "the rest": 1}, "shares_within_0.3_eV_of_the_conduction_band_bottom_percent": {"Cu 3d": 78, "F 2p": 17, "Ni 3d": 1, "the rest": 4}, "shares_of_the_highest_filled_state_percent": {"F 2p": 46, "Cu 3d": 35, "Ni 3d": 18, "the rest": 1}, "shares_of_the_lowest_empty_state_percent": {"Cu 3d": 78, "F 2p": 13, "Ni 3d": 3, "the rest": 6}}, "ground_state": {"method": "r²SCAN+U", "program": "our DFT code", "energy_above_hull_meV_per_atom": 1, "magnetic_order": "antiferromagnetic"}, "notes_on_the_results": {"notes": ["The remaining notes are on the crystal's structure and ground state.", "The electrons with a U may settle in several states, and this is the lowest that a search found in this cell."]}, "run_times": {"this_property": ["Our DFT code, r²SCAN+U single point with density of states (12 atoms, 150 k-points, 1,452-point k-mesh for the density of states, spin-polarised): 90 s on 16 vCPUs (AMD EPYC)."]}}